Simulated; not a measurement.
{"formula": "KSrNb2O6F", "space_group": "Immm", "property": "dielectric response", "method": {"name": "r²SCAN perturbation theory, at 0 K", "program": "dft", "known_error": "In our tests against measurements, in r²SCAN, electronic permittivities under 5, in transition metals' compounds, were typically 10% off (4 crystals), and static ones from 20 to 40 were 16% off (20, mostly measured at room temperature)."}, "notes": ["The indices and the reflectance, at normal incidence, hold well below the gap and above the vibrations, and the polarisability is by Clausius and Mossotti's relation. A single permittivity is a mean over directions, and the single index and the reflectance follow from the mean electronic permittivity. The principal indices are listed lowest first, and the birefringence is their spread.", "Tensors have x along a and y in the plane of a and b, and a Born tensor is that of the atom at its site's listed position, with a row for each direction of the field. An element's sites are numbered in the structure's order.", "The listed frequencies are harmonic, at Γ and transverse, with each degenerate set given once. Stability away from Γ wasn't calculated.", "The remaining notes are on the crystal's structure and ground state.", "The gap in r²SCAN is typically 20 to 30% too narrow, by our tests."], "values": {"static_permittivity": 25.1, "electronic_permittivity": 3.64, "ionic_permittivity": 21.4, "refractive_index": 1.91, "principal_refractive_indices": [1.743, 1.983, 1.991], "birefringence": 0.247, "reflectance_below_the_gap": 0.098, "electronic_polarisability_Å3_per_formula_unit": 18.6, "static_permittivity_tensor": [[35.4, 0, 0], [0, 31.2, 0], [0, 0, 8.69]], "electronic_permittivity_tensor": [[3.93, 0, 0], [0, 3.96, 0], [0, 0, 3.04]], "born_charges_e": [{"site": "K", "mean": 1.29, "tensor": [[1.07, 0, 0], [0, 1.22, 0], [0, 0, 1.56]]}, {"site": "Sr1", "mean": 2.48, "tensor": [[2.41, 0, 0], [0, 2.32, 0], [0, 0, 2.73]]}, {"site": "Sr2", "mean": 2.49, "tensor": [[2.42, 0, 0], [0, 2.49, 0], [0, 0, 2.57]]}, {"site": "Nb", "mean": 6.09, "tensor": [[7.15, 0, 0], [0, 7.22, 0.02], [0, -0.1, 3.9]]}, {"site": "O1", "mean": -2.85, "tensor": [[-1.7, 0, 0], [0, -5.84, 0], [0, 0, -1.02]]}, {"site": "O2", "mean": -2.8, "tensor": [[-1.86, 0, 0], [0, -5.27, 0], [0, 0, -1.27]]}, {"site": "O3", "mean": -2.81, "tensor": [[-5.5, 0, 0], [0, -1.78, -0.04], [0, 0, -1.15]]}, {"site": "O4", "mean": -1.58, "tensor": [[-0.95, 0, 0], [0, -1.05, 0.22], [0, 0.1, -2.75]]}, {"site": "F", "mean": -1.51, "tensor": [[-1.32, 0, 0], [0, -1.3, 0], [0, 0, -1.91]]}], "infrared_active_frequencies_cm-1": [87, 98, 104, 105, 113, 121, 125, 130, 169, 177, 178, 181, 190, 239, 240, 248, 255, 270, 300, 340, 342, 372, 381, 428, 452, 568, 573, 761, 882, 895], "permittivity_that_each_adds": [0.82, 0.48, 0.08, 0.16, 0.21, 1.09, 0.2, 0.01, 0.02, 7.42, 0.54, 0.14, 5.98, 0.73, 0.03, 0.36, 1.06, 0.0, 0.0, 0.17, 0.06, 0.12, 0.0, 0.0, 0.11, 0.73, 0.75, 0.01, 0.14, 0.0], "other_optical_frequencies_cm-1": [73, 73, 86, 89, 91, 105, 123, 125, 132, 148, 192, 205, 229, 235, 237, 244, 247, 250, 280, 284, 311, 347, 376, 392, 457, 488, 527, 534, 564, 569, 780, 895, 948], "highest_polar_longitudinal_frequency_cm-1": 948}, "structure": {"cell": {"a": 3.861, "b": 7.682, "c": 22.413}, "sites": [["K", "4i", 0, 0, 0.2351], ["Sr", "2a", 0, 0, 0], ["Sr", "2d", 0.5, 0, 0.5], ["Nb", "8l", 0, 0.2529, 0.3929], ["O", "4i", 0, 0, 0.4091], ["O", "4j", 0.5, 0, 0.0794], ["O", "8l", 0, 0.248, 0.0847], ["O", "8l", 0, 0.2743, 0.3146], ["F", "4h", 0, 0.2321, 0.5]], "relaxed_in": "r²SCAN", "starting_structure": "a measured one from the Crystallography Open Database"}, "ground_state": {"method": "r²SCAN", "program": "dft", "energy_above_hull_meV_per_atom": 1, "magnetic_order": "none"}, "notes_on_the_results": {"notes": ["Of the 21.4 that the ions add to the mean permittivity, 7.42 comes from the vibration at 177 cm⁻¹ (kinetic energy 66% O and 14% F) and 5.98 from that at 190 cm⁻¹ (61% O, 14% Nb, 13% F and 11% Sr). The lowest vibration that adds 0.1 or more is at 87 cm⁻¹ (81% K and 13% Sr), and adds 0.82. The polar vibrations' mean frequency, weighted by what each adds and taken over inverse squares, is 169 cm⁻¹.", "The lowest optical vibration's kinetic energy is 42% O, 37% K and 15% F, and the highest one's 84% O and 16% Nb.", "The structure's symmetry forbids piezoelectricity."]}, "run_times": {"this_property": ["r²SCAN DFPT Γ-point phonons, permittivity and Born charges with their ground state (22 atoms, 36 k-points, further k-points of its own for the field's response): 52 s on 16 vCPUs (AMD EPYC)."]}}